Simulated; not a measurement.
{"formula": "CaPbZn2F8", "space_group": "I-4", "property": "spin–orbit splittings at the band edges", "method": {"name": "r²SCAN with spin–orbit coupling", "program": "dft", "known_error": "In our tests on 11 semiconductors with no atom heavier than tellurium, r²SCAN's split-off energies were typically 5% under the measured ones (in Carrier and Wei, arXiv:cond-mat/0403409), while its gaps are usually too narrow, and its spin splittings have had only one test against measurement (Sakano et al., arXiv:1205.3005)."}, "notes": ["The bands, and so the gap, were made self-consistent with spin–orbit coupling, with no atom moved.", "Coordinates of k are in the reciprocal axes of the conventional cell.", "The remaining notes are on the crystal's structure and ground state.", "Without spin–orbit coupling, the gap in r²SCAN of a halide of Tl or Pb is typically about 10% too narrow.", "With spin–orbit coupling a gap in r²SCAN is usually too narrow, so it needn't be nearer the real one than the gap without."], "structure": {"cell": {"a": 5.382, "c": 11.428}, "sites": [["Ca", "2a", 0, 0, 0], ["Pb", "2c", 0, 0.5, 0.25], ["Zn", "2b", 0, 0, 0.5], ["Zn", "2d", 0, 0.5, 0.75], ["F", "8g", 0.158, 0.2442, 0.8414], ["F", "8g", 0.183, 0.7463, 0.419]], "relaxed_in": "r²SCAN", "starting_structure": "a calculated one from the Alexandria database"}, "values": {"r²SCAN_gap_without_the_coupling_eV": 5.42, "r²SCAN_gap_with_the_coupling_eV": 5.09, "valence_top_at": "zone-boundary point k = (0, 0, 1)", "conduction_bottom_at": "near k = (0.45, 0.04, 0.01)", "valence_spin_splitting_meV": 0, "valence_spin_splitting_coefficient_α_eV_Å": "under 0.05", "conduction_spin_splitting_meV": 110}, "ground_state": {"method": "r²SCAN", "program": "dft", "energy_above_hull_meV_per_atom": 29, "magnetic_order": "none"}, "notes_on_the_results": {"notes": ["Without the coupling, neither edge is a threefold level that lies clear of the other bands, so no split-off energy is given.", "Spins at the valence edge: the band's two branches lie within 1 meV of each other. Near the zone-boundary point k = (0, 0, 1) they have no splitting that is linear in k, or one with a coefficient under 0.05 eV Å. The fit gives about 0.018, which is too small to be resolved here.", "Spins at the conduction edge: the band's two branches lie 108 meV apart. The edge is a valley away from the k-points at which time reversal makes them meet, so it has no linear coefficient. Of such points the band comes nearest to the edge at the zone-boundary point k = (0, 0, 1), 36 meV higher, near which its branches part by 2αk, with α of 0.11 eV Å across [0 0 1] and next to nothing along it."]}, "run_times": {"this_property": ["r²SCAN+SOC single point with band energies (12 atoms, 75 k-points, with a search for the band edges over many further k-points): 12 s on 16 vCPUs (AMD EPYC)."]}}